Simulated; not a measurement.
{"formula": "La3YAs4", "space_group": "Cmmm", "property": "band gap", "method": {"name": "HSE06, without phonons or spin–orbit coupling", "program": "dft", "known_error": "In our tests HSE06 closed several narrow gaps, of up to 0.3 eV, and an optical one of 0.75 eV. A zero can also be false where the real crystal has a lower symmetry."}, "caution": "The crystal's structure or ground state is in some doubt; see the notes after the results.", "values": {"band_gap_eV": 0.0}, "structure": {"cell": {"a": 8.608, "b": 12.168, "c": 4.306}, "sites": [["La", "2a", 0, 0, 0], ["La", "4f", 0.25, 0.25, 0.5], ["Y", "2b", 0.5, 0, 0], ["As", "4h", 0.2587, 0, 0.5], ["As", "4i", 0, 0.2545, 0]], "relaxed_in": "r²SCAN+rVV10", "starting_structure": "a calculated one from the Alexandria database"}, "ground_state": {"method": "r²SCAN+rVV10", "program": "dft", "energy_above_hull_meV_per_atom": 18, "band_gap_eV": 0.0, "magnetic_order": "none"}, "notes_on_the_results": {"notes": ["The valence and conduction bands overlap, by at least 0.12 eV.", "The remaining notes are on the crystal's structure and ground state.", "The ground state's bands, in r²SCAN+rVV10, touch or overlap only slightly, and that functional can close a real gap."]}, "run_times": {"this_property": ["HSE06 single point with band energies (8 atoms, 105 k-points, bands at 4 k-points): 2.9 min on 16 vCPUs (AMD EPYC)."]}}